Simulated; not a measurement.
{"formula": "Tl3La2PuTe6", "space_group": "C2/m", "property": "magnetic ground state among collinear orders", "method": {"name": "r²SCAN+rVV10", "program": "dft", "known_error": "On compounds of Ce, Yb and the actinides in our tests, it told rightly whether a magnet has a net moment or is an antiferromagnet in 29 of 41, and gave moments to 30 of 43 that have no magnetic order."}, "notes": ["The moments are spins alone, and a site's is that within a sphere whose radius is about 0.4 of its atom's shortest bond.", "The values with spin–orbit coupling rest on a further run, with no atom moved and the spins started along c. All the others leave it out. A small change in an actinide's spin doesn't show that the coupling matters little.", "A partly filled 5f shell has several states in r²SCAN, and a calculation can end in one that is up to 0.1 eV per atom above the lowest, with another gap and another ranking of the magnetic orders.", "The moments on plutonium are the spins alone, without the orbital moment, which opposes the spin and is usually as large or larger. The real moments on plutonium, and their order, may be quite different, or they may vanish. With five 5f electrons plutonium's real moment is about 1 μB at most, and with six it is zero, so a larger spin here doesn't mean a larger real moment.", "With moments on an open 5f shell, the gap in r²SCAN+rVV10 was typically one to two thirds of HSE06's in our tests, both without spin–orbit coupling, which may narrow them."], "caution": "Some of these results are doubtful; see the notes after them.", "values": {"magnetic_order": "antiferromagnetic", "kind_of_order_is_decided_in_this_method": true, "net_moment_μB_per_formula_unit": 0.0, "site_moments_μB": {"Pu": [4.99, -4.99]}, "with_spin_orbit": {"sizes_of_spin_moments_μB": {"Pu": 4.81}}, "without_it_on_the_same_k_points": {"sizes_of_spin_moments_μB": {"Pu": 4.99}}, "list_of_orders": [{"order": "the ground state's order (spins opposed in none of the Pu–Pu pairs at 7.95 Å, all at 7.98 Å and all at 8.46 Å)", "energy_meV_per_magnetic_atom": -3.8}, {"order": "spins opposed in all of the Pu–Pu pairs at 7.95 Å, half at 7.98 Å and none at 8.46 Å", "energy_meV_per_magnetic_atom": -3.4}, {"order": "spins opposed in none of the Pu–Pu pairs at 7.95 Å, none at 7.98 Å and all at 8.46 Å", "energy_meV_per_magnetic_atom": -2.6}, {"order": "spins opposed in all of the Pu–Pu pairs at 7.95 Å, half at 7.98 Å and all at 8.46 Å", "energy_meV_per_magnetic_atom": -1.8}, {"order": "parallel spins", "energy_meV_per_magnetic_atom": 0}]}, "structure": {"cell": {"a": 7.946, "b": 13.83, "c": 8.455, "beta": 108.41}, "sites": [["Tl", "2a", 0, 0, 0], ["Tl", "4g", 0, 0.332, 0], ["La", "4h", 0, 0.1663, 0.5], ["Pu", "2d", 0, 0.5, 0.5], ["Te", "4i", 0.2485, 0, 0.725], ["Te", "8j", 0.2373, 0.3363, 0.7224]], "relaxed_in": "r²SCAN+rVV10", "starting_structure": "a calculated one from the Alexandria database"}, "ground_state": {"method": "r²SCAN+rVV10", "program": "dft", "energy_above_hull_meV_per_atom": 0}, "notes_on_the_results": {"notes": ["By their coarse meshes of k-points, the list's energies can be several meV off.", "Spins are parallel out to 7.95 Å, and opposed in all of the Pu–Pu pairs at 7.98 Å and in all at 8.46 Å. With its spins parallel, the net moment is 5.00 μB per formula unit, which counts the spin outside the spheres too.", "This is the lowest state found from six collinear starts. The list's distances and energies, per Pu, are from rougher runs with fewer k-points, on the structure relaxed from parallel spins. With the two compared states relaxed and with the full k-points, this state lies 1.8 meV per Pu below parallel spins. The list leaves out further states, from −0.9 up.", "The ground state's band edges weren't searched for again with spin–orbit coupling, so its gap with that may be too wide."]}}